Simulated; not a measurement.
{"formula": "K3AlF6", "space_group": "I4/m", "property": "cell", "units": {"volume": "Å³ per atom", "a": "Å", "c": "Å"}, "notes": ["A calculated cell leaves out zero-point and thermal expansion, unless its method names them.", "The starting structure is a calculated one from the Materials Project, with 50 atoms in the primitive cell.", "This is β-K₃AlF₆, which is stable only when hot. The form at room temperature is a far larger superstructure, with other rotations of the AlF₆ octahedra.", "A method without structure_from relaxed the crystal itself. Its time sums all of its runs on this crystal, with any search of magnetic orders. A method with structure_from starts from that ground state, whose runs its time leaves out, and so does one with relaxed_again_from, which then relaxes the crystal by its own method. Runs on elements and free atoms, which many crystals share, are mostly left out too. Machines differ, so like runs' times can differ severalfold. K-points are counted before symmetry."], "calculated": {"learned potentials": [{"method": "MACE-MPA-0 (a learned potential that was trained on PBE), at its own relaxed structure and not DFT's", "program": "UPET 0.3.1; MACE 0.3.16; ASE 3.30", "calculation": "a look by learned potentials", "values": {"volume": 16.02}, "vCPU_hours": 0.42, "longest_run": "The learned potentials MACE-MPA-0, PET-MAD, PET-OMat and PET-OMATPES, relaxation in each (32 atoms): 52 s on 4 vCPUs (Intel Xeon)", "time_is_shared_with": ["PET-MAD", "PET-OMATPES", "PET-OMat"]}, {"method": "PET-MAD (a learned potential that was trained on r²SCAN), at its own relaxed structure and not DFT's", "program": "UPET 0.3.1; MACE 0.3.16; ASE 3.30", "calculation": "a look by learned potentials", "values": {"volume": 15.03}, "vCPU_hours": 0.42, "longest_run": "The learned potentials MACE-MPA-0, PET-MAD, PET-OMat and PET-OMATPES, relaxation in each (32 atoms): 52 s on 4 vCPUs (Intel Xeon)", "time_is_shared_with": ["PET-OMATPES", "PET-OMat", "MACE-MPA-0"]}, {"method": "PET-OMat (a learned potential that was trained on PBE), at its own relaxed structure and not DFT's", "program": "UPET 0.3.1; MACE 0.3.16; ASE 3.30", "calculation": "a look by learned potentials", "values": {"volume": 16.03}, "vCPU_hours": 0.42, "longest_run": "The learned potentials MACE-MPA-0, PET-MAD, PET-OMat and PET-OMATPES, relaxation in each (32 atoms): 52 s on 4 vCPUs (Intel Xeon)", "time_is_shared_with": ["PET-MAD", "PET-OMATPES", "MACE-MPA-0"]}, {"method": "PET-OMATPES (a learned potential that was trained on r²SCAN), at its own relaxed structure and not DFT's", "program": "UPET 0.3.1; MACE 0.3.16; ASE 3.30", "calculation": "a look by learned potentials", "values": {"volume": 15.0}, "vCPU_hours": 0.42, "longest_run": "The learned potentials MACE-MPA-0, PET-MAD, PET-OMat and PET-OMATPES, relaxation in each (32 atoms): 52 s on 4 vCPUs (Intel Xeon)", "time_is_shared_with": ["PET-MAD", "PET-OMat", "MACE-MPA-0"]}], "the local density approximation": [{"method": "LDA", "program": "our DFT code", "values": {"volume": 14.04, "a": 12.937, "c": 8.39}, "vCPU_hours": 0.39, "longest_run": "Our DFT code, LDA single point with band energies (50 atoms, 3×3×3 k-mesh, bands at 36 k-points): 25 s on 16 vCPUs (AMD EPYC)"}], "GGAs": [{"method": "AM05", "program": "VASP 6.6.1", "values": {"volume": 15.65, "a": 13.45, "c": 8.651}}, {"method": "BLYP", "program": "our DFT code", "values": {"volume": 16.45, "a": 13.663, "c": 8.811}, "vCPU_hours": 0.41, "longest_run": "Our DFT code, BLYP single point with band energies (50 atoms, 3×3×3 k-mesh, bands at 39 k-points): 32 s on 16 vCPUs (Intel Xeon)"}, {"method": "PBE", "program": "VASP 6.6.1", "values": {"volume": 16.06, "a": 13.56, "c": 8.733}}, {"method": "PBE", "program": "our DFT code", "values": {"volume": 16.06, "a": 13.559, "c": 8.736}, "vCPU_hours": 0.29, "longest_run": "Our DFT code, PBE single point with band energies (50 atoms, 3×3×3 k-mesh, bands at 38 k-points): 18 s on 16 vCPUs (AMD EPYC)"}, {"method": "PBEsol", "program": "our DFT code", "values": {"volume": 15.17, "a": 13.295, "c": 8.584}, "vCPU_hours": 0.37, "longest_run": "Our DFT code, PBEsol single point with band energies (50 atoms, 3×3×3 k-mesh, bands at 26 k-points): 29 s on 16 vCPUs (AMD EPYC)"}, {"method": "PBEsol", "program": "VASP 6.6.1", "values": {"volume": 15.16, "a": 13.292, "c": 8.578}}, {"method": "revPBE", "program": "our DFT code", "values": {"volume": 17.14, "a": 13.872, "c": 8.905}, "vCPU_hours": 0.34, "longest_run": "Our DFT code, revPBE single point with band energies (50 atoms, 3×3×3 k-mesh, bands at 38 k-points): 23 s on 16 vCPUs (AMD EPYC)"}, {"method": "RPBE", "program": "our DFT code", "values": {"volume": 17.35, "a": 13.931, "c": 8.941}, "vCPU_hours": 0.37, "longest_run": "Our DFT code, RPBE single point with band energies (50 atoms, 3×3×3 k-mesh, bands at 38 k-points): 28 s on 16 vCPUs (Intel Xeon)"}], "GGAs with dispersion forces": [{"method": "BEEF-vdW", "program": "VASP 6.6.1", "values": {"volume": 16.47, "a": 13.673, "c": 8.812}}, {"method": "optB86b-vdW", "program": "VASP 6.6.1", "values": {"volume": 15.22, "a": 13.302, "c": 8.6}}, {"method": "optB88-vdW", "program": "VASP 6.6.1", "values": {"volume": 15.2, "a": 13.297, "c": 8.597}}, {"method": "PBE+D3", "program": "our DFT code", "values": {"volume": 15.49, "a": 13.383, "c": 8.647}, "vCPU_hours": 0.3, "longest_run": "Our DFT code, PBE+D3 single point with band energies (50 atoms, 3×3×3 k-mesh, bands at 38 k-points): 17 s on 16 vCPUs (AMD EPYC)"}, {"method": "rev-vdW-DF2", "program": "VASP 6.6.1", "values": {"volume": 15.29, "a": 13.324, "c": 8.61}}, {"method": "revPBE+D3", "program": "our DFT code", "values": {"volume": 15.98, "a": 13.53, "c": 8.73}, "vCPU_hours": 0.3, "longest_run": "Our DFT code, revPBE+D3 single point with band energies (50 atoms, 3×3×3 k-mesh, bands at 38 k-points): 22 s on 16 vCPUs (Intel Xeon)"}, {"method": "rVV10", "program": "VASP 6.6.1", "values": {"volume": 15.25, "a": 13.305, "c": 8.618}}, {"method": "vdW-DF-cx", "program": "VASP 6.6.1", "values": {"volume": 15.43, "a": 13.371, "c": 8.633}}, {"method": "vdW-DF2", "program": "VASP 6.6.1", "values": {"volume": 15.89, "a": 13.489, "c": 8.735}}, {"method": "vdW-DF3-opt2", "program": "VASP 6.6.1", "values": {"volume": 15.08, "a": 13.264, "c": 8.574}}], "meta-GGAs": [{"method": "LAK", "program": "VASP 6.6.1", "values": {"volume": 14.79, "a": 13.174, "c": 8.524}}, {"method": "MS2", "program": "VASP 6.6.1", "values": {"volume": 15.21, "a": 13.307, "c": 8.591}}, {"method": "revTPSS", "program": "VASP 6.6.1", "values": {"volume": 15.66, "a": 13.443, "c": 8.664}}, {"method": "r²SCAN", "program": "our DFT code", "values": {"volume": 15.08, "a": 13.263, "c": 8.573}, "vCPU_hours": 0.35, "longest_run": "Our DFT code, r²SCAN single point with band energies (50 atoms, 3×3×3 k-mesh, bands at 26 k-points): 21 s on 16 vCPUs (Intel Xeon)"}, {"method": "r²SCAN", "program": "VASP 6.6.1", "values": {"volume": 15.02, "a": 13.248, "c": 8.56}}, {"method": "r²SCAN", "program": "ABINIT 10.8.3", "values": {"volume": 15.15, "a": 13.286, "c": 8.584}}, {"method": "r²SCAN+D3", "program": "our DFT code", "values": {"volume": 14.82, "a": 13.184, "c": 8.527}, "vCPU_hours": 0.47, "longest_run": "Our DFT code, r²SCAN+D3 single point (50 atoms, 3×3×3 k-mesh, spin-polarised): 27 s on 16 vCPUs (Intel Xeon)"}, {"method": "r²SCAN+D4", "program": "our DFT code", "values": {"volume": 14.95, "a": 13.223, "c": 8.549}, "vCPU_hours": 0.37, "longest_run": "Our DFT code, r²SCAN+D4 single point with band energies (50 atoms, 3×3×3 k-mesh, bands at 26 k-points): 23 s on 16 vCPUs (Intel Xeon)"}, {"method": "r²SCAN+rVV10", "program": "our DFT code", "values": {"volume": 14.76, "a": 13.164, "c": 8.518}, "vCPU_hours": 0.44, "longest_run": "Our DFT code, r²SCAN+rVV10 single point with band energies (50 atoms, 3×3×3 k-mesh, bands at 27 k-points): 26 s on 16 vCPUs (Intel Xeon)"}, {"method": "r²SCAN-L", "program": "VASP 6.6.1", "values": {"volume": 15.0, "a": 13.242, "c": 8.557}}, {"method": "SCAN", "program": "VASP 6.6.1", "values": {"volume": 14.83, "a": 13.19, "c": 8.524}}], "hybrid functionals": [{"method": "B3LYP", "program": "our DFT code", "values": {"volume": 15.81, "a": 13.482, "c": 8.698}, "vCPU_hours": 2.1, "longest_run": "Our DFT code, B3LYP single point with band energies (50 atoms, 3×3×3 k-mesh, bands at 2 k-points): 2.2 min on 32 vCPUs (Intel Xeon)"}, {"method": "HSE06", "program": "our DFT code", "values": {"volume": 15.54, "a": 13.409, "c": 8.644}, "vCPU_hours": 1.5, "longest_run": "Our DFT code, HSE06 relaxation (50 atoms, 2×2×2 k-mesh, 5 steps): 1.7 min on 16 vCPUs (AMD EPYC)"}, {"method": "HSE06", "program": "VASP 6.6.1", "values": {"volume": 15.5, "a": 13.4, "c": 8.635}}, {"method": "HSE06+D3", "program": "our DFT code", "values": {"volume": 14.82, "a": 13.187, "c": 8.524}, "vCPU_hours": 1.5, "longest_run": "Our DFT code, HSE06 single point with band energies (50 atoms, 3×3×3 k-mesh, bands at 2 k-points): 95 s on 32 vCPUs (Intel Xeon)"}, {"method": "HSEsol", "program": "our DFT code", "values": {"volume": 14.89, "a": 13.212, "c": 8.529}, "vCPU_hours": 9.8, "longest_run": "Our DFT code, HSEsol relaxation (50 atoms, 2×2×2 k-mesh, 9 steps): 23 min on 16 vCPUs (Intel Xeon)"}, {"method": "PBE0", "program": "our DFT code", "values": {"volume": 15.52, "a": 13.404, "c": 8.64}, "vCPU_hours": 1.6, "longest_run": "Our DFT code, PBE0 relaxation (50 atoms, 2×2×2 k-mesh, 5 steps): 2.0 min on 16 vCPUs (Intel Xeon)"}, {"method": "r²SCAN0", "program": "our DFT code", "values": {"volume": 14.89, "a": 13.21, "c": 8.532}, "vCPU_hours": 1.7, "longest_run": "Our DFT code, r²SCAN0 relaxation (50 atoms, 2×2×2 k-mesh, 4 steps): 96 s on 16 vCPUs (AMD EPYC)"}, {"method": "r²SCANh", "program": "our DFT code", "values": {"volume": 14.99, "a": 13.239, "c": 8.555}, "vCPU_hours": 1.4, "longest_run": "Our DFT code, r²SCANh single point (50 atoms, 3×3×3 k-mesh): 78 s on 32 vCPUs (Intel Xeon)"}]}, "without_a_value": [{"methods": ["OFR2 in VASP"], "why": "Our set-up doesn't run it."}]}